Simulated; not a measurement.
{"formula": "Ca2EuI6", "space_group": "C2/m", "property": "refractive index and optical absorption", "method": {"name": "r²SCAN+rVV10 by independent particles, moved to HSE06's gap, without excitons, local fields, phonons or spin–orbit coupling", "program": "dft", "known_error": "We have no test on magnets, and in our tests on 54 other crystals with direct gaps over 1.2 eV, it missed the refractive index measured below the gap by 3% on average."}, "notes": ["Spin–orbit coupling, which is left out, narrows the band gap by an estimated 0.24 eV, and may move the onsets by as much.", "The onsets share the error of HSE06's gap. In our tests on three rock-salt chalcogenides of divalent europium, HSE06's gap was 1 to 1.5 eV narrower than the measured one, and we have no test on its other compounds.", "Coordinates of k are in the reciprocal axes of the conventional cell.", "The remaining notes are on the crystal's structure and ground state.", "r²SCAN can make the volume of a compound of divalent Eu 5% too small.", "r²SCAN puts europium's filled 4f states too high, so the real gap may be much wider than r²SCAN's.", "With spin–orbit coupling a gap in r²SCAN+rVV10 is usually too narrow, so it needn't be nearer the real one than the gap without.", "r²SCAN+rVV10 can choose the wrong magnetic order, or give one to a crystal that really has none."], "caution": "Some of these results are doubtful; see the notes after them.", "values": {"refractive_index_at_long_wavelengths": 1.85, "electronic_permittivity": 3.42, "refractive_index_at_589_nm": 1.89, "refractive_index_at_589_nm_by_polarisation": {"at 39° from c": 1.87, "at 49° from a": 1.9, "along b": 1.91}, "birefringence_at_long_wavelengths": 0.032, "birefringence_at_589_nm": 0.043, "abbe_number": 25, "onset_of_direct_absorption_at_1_per_μm_eV": 3.17, "onset_above_band_gap_eV": 0.06, "onset_of_direct_absorption_at_10_per_μm_eV": 6.68, "direct_absorption_at_589_nm_per_μm": 0, "efficiency_of_an_ideal_solar_cell_0.5_μm_thick_by_direct_absorption_percent": 2.9}, "structure": {"cell": {"a": 19.144, "b": 4.527, "c": 8.771, "beta": 100.16}, "sites": [["Ca", "4i", 0.3323, 0, 0.6636], ["Eu", "2a", 0, 0, 0], ["I", "4i", 0.1713, 0, 0.0896], ["I", "4i", 0.1664, 0, 0.5841], ["I", "4i", 0.4986, 0, 0.7382]], "relaxed_in": "r²SCAN+rVV10", "starting_structure": "a guess, made by putting other elements into another crystal's structure, and relaxing or resizing it with learned potentials"}, "ground_state": {"method": "r²SCAN+rVV10", "program": "dft", "energy_above_hull_meV_per_atom": 7, "magnetic_order": "ferromagnetic", "kind_of_order_is_decided_in_this_method": false}, "notes_on_the_results": {"notes": ["Every transition is moved up by 2.05 eV, which makes the least direct gap 3.13 eV, as in HSE06. That is also its band gap, to within 0.02 eV.", "The transition across r²SCAN+rVV10's least direct gap, at the zone-boundary point k = (1, 0, 0), is weak: its Kane energy 2|p|²/m is 0.17 eV, as a mean over polarisations. That is summed over the 2 transitions within about 0.03 eV of the lowest. No transition at that point up to 3.0 eV higher has a mean Kane energy of 1 eV.", "Some polarisation reaches 1 per μm at 3.13 eV, and at 3.32 eV all of them do, a spread of 0.18 eV. The first polarisation lies along b and the last at 17° from a, 90° apart.", "Up to 10 eV, the mean ε₂, smoothed by 0.1 eV, has peaks of 0.44 at 3.5 eV, 0.25 at 5.7 eV, 5.4 at 7.2 eV and 7.0 at 9.3 eV.", "Sunlight (AM1.5G) offers 1.3 mA/cm² above the band gap of 3.11 eV, of which a film 500 nm thick on a mirror, with no reflection at its front, absorbs 1.1. With only the radiative loss of a perfect absorber with that gap, a film's efficiency would be 2.9%. That is as uncertain as the absorption near the edge.", "The shift exceeds the gap that it corrects, so the strength of the absorption near the edge is uncertain. Where that absorption is strong, the index is uncertain too, even at long wavelengths. In a magnet one shift for all transitions is crude, and those within an ion's own shell, which colour many such crystals, are missing. Local fields would lower the index and the absorption most for light polarised perpendicular to its layers. In our tests on four layered semiconductors, that index less the one within the layers was 0.2 to 0.6 too high, so a large birefringence may be half the real one, and a small one many times too small or of the wrong sign. If p, d or f levels of I form a band edge, spin–orbit coupling mixes them, which can brighten a weak or forbidden transition, though not one that parity forbids, and can shrink the spread between polarisations. r²SCAN+rVV10 misplaces the f levels of Eu, so the transitions from or to them are unreliable.", "The remaining notes are on the crystal's structure and ground state.", "The magnetic order is undecided, since the lowest states are too close to rank with confidence.", "The gap depends on the order: in r²SCAN+rVV10 and on the same k-points, another state, with opposed spins and no net moment, has a gap that is 0.09 eV wider."]}, "run_times": {"this_property": ["HSE06 single point with band energies (9 atoms, 25 k-points, bands at 7 k-points, spin-polarised): 1.9 min on 16 vCPUs (Intel Xeon).", "r²SCAN+rVV10 single point with independent-particle optics (9 atoms, 256 k-points, 158 bands, k·p interpolation between the k-points, spin-polarised): 2.1 min on 16 vCPUs (Intel Xeon).", "r²SCAN+rVV10 single point with independent-particle optics (9 atoms, 256 k-points, 1 k-point for the optics, 39 empty bands, spin-polarised): 2.1 min on 16 vCPUs (Intel Xeon).", "Together these used 98 vCPU-minutes."]}}